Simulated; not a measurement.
{"formula": "Rb4BaPu3O12", "space_group": "Im-3m", "property": "effective masses", "method": {"name": "r²SCAN without spin–orbit coupling or phonons, as the bare bands' conductivity masses, averaged over each edge's carriers at 300 K", "program": "The DFT code and BoltzTraP2 26.3.1", "known_error": "We have no test on magnets or on bands as narrow as its electrons', whose masses depend strongly on the functional, and whose real carriers often hop as small polarons."}, "notes": ["The distance to the next band is the least at one k-point, among the states within 0.1 eV of the edge.", "A density-of-states mass is that of one band with both spins which would hold as many carriers.", "The moments are held in their order, which a real crystal may have lost at 300 K. Another order, even of nearly the same energy, can halve or double a heavy mass.", "In reality an actinide's 5f bands are much changed by spin–orbit coupling and by correlation, which are left out, so the figures for any edge that is made of them are only a rough guide.", "The remaining notes are on the crystal's structure and ground state.", "A partly filled 5f shell has several states in r²SCAN, and a calculation can end in one that is up to 0.1 eV per atom above the lowest, with another gap and another ranking of the magnetic orders.", "r²SCAN puts the filled 5f levels of plutonium too high and the empty ones too low, so the real gap may be much wider than r²SCAN's, as it was by 1.5 to 2 eV in our tests of three dioxides.", "The ground state's two gaps alone don't show whether spin–orbit coupling has inverted the bands.", "With spin–orbit coupling a gap in r²SCAN is usually too narrow, unless the bands are inverted, so it needn't be nearer the real one than the gap without.", "r²SCAN can choose the wrong magnetic order, or give one to a crystal that really has none."], "caution": "Some of these results are doubtful; see the notes after them.", "structure": {"cell": {"a": 8.803}, "sites": [["Rb", "8c", 0.25, 0.25, 0.25], ["Ba", "2a", 0, 0, 0], ["Pu", "6b", 0, 0.5, 0.5], ["O", "12d", 0.25, 0, 0.5], ["O", "12e", 0.2874, 0, 0]], "relaxed_in": "r²SCAN", "starting_structure": "a calculated one from the Alexandria database"}, "values": {"electron_mass_mₑ": 3.4, "electron_density_of_states_mass_mₑ": 11, "effective_density_of_conduction_states_at_300_K_per_cm3": 8.7e+20, "conduction_bottom_at": "N", "distance_to_the_next_conduction_band_of_its_spin_eV": 0.0, "distance_to_the_conduction_bottom_of_the_other_spin_eV": 1.12, "hole_mass_mₑ": 1.4, "hole_density_of_states_mass_mₑ": 1.3, "effective_density_of_valence_states_at_300_K_per_cm3": 3.7e+19, "valence_top_at": "P", "distance_to_the_next_valence_band_of_its_spin_eV": 0.25, "distance_to_the_valence_top_of_the_other_spin_eV": 1.13}, "ground_state": {"method": "r²SCAN", "program": "dft", "energy_above_hull_meV_per_atom": 25, "magnetic_order": "ferromagnetic"}, "notes_on_the_results": {"notes": ["Spin–orbit coupling, which is left out, takes much of r²SCAN's gap, so the real masses may be far from these, and even several times lighter.", "HSE06 puts the conduction bottom at H, so the electrons' masses may differ from these.", "The gap of these bands, 0.41 eV, is well under HSE06's, 1.93, so their edges may be other states than the real ones, or have other shapes.", "The remaining notes are on the crystal's structure and ground state.", "The ground state's moments on plutonium are the spins alone, without the orbital moments that spin–orbit coupling brings. The real moments on plutonium, and their order, may be quite different, or they may vanish."]}, "run_times": {"this_property": ["r²SCAN single point with band energies, 7 runs (20 atoms, 256 k-points, spin-polarised): from 20 s (bands at 1 k-point) to 2.5 min (bands at 320 k-points) on 16 vCPUs (Intel Xeon), summing to 9.4 min.", "BoltzTraP2, band interpolation and Boltzmann transport (20 atoms, 9 bands, 451 irreducible k-points): 10 s on 4 vCPUs (AMD EPYC).", "Together these used 2.5 vCPU-hours."]}}